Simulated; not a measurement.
{"material": "amorphous SiO₂/largely crystalline HfO₂ with an oxide layer of 50% La and 50% Sr", "family": "dipole layers between amorphous silica and largely crystalline hafnia", "design": {"dopant": "La", "codopant": "Sr", "share": 50}, "added_cations_1e14_per_cm2": {"La": 3.63, "Sr": 3.63}, "method": "Learned potentials made this structure. NEP89 quenched the two films, and PET-MAD relaxed them, and then, with every mass set to 25 u, melted the middle of the stack at 5000 K, held it at 3200 K for 4.5 ps, cooled it to 1400 K in 9 ps and then to 100 K, and relaxed it. r²SCAN at 500 eV (PAW, Γ point, dipole correction) then relaxed it for up to 12 steps, towards 0.12 eV/Å. Atoms tagged 0 stayed where the potentials put them, and those tagged 2 moved as one body. The undoped stacks' and crystalline oxides' values were calculated beforehand in the DFT code, with the same PAW files. A threshold shift is the vacuum step of a blank, which is the same stack with a layer of HfO₂, less this stack's.", "check_against_measurements": "This method missed its check: for six elements, differences between mean shifts were 0.32 V off, where 0.25 was allowed and predicting no change gives 0.44. That supports a large change's direction, and not its size. The other quantities are unchecked. Measured with Sr alone, in other stacks: the most negative of five caps of unknown dose (Kirsch et al., Applied Physics Letters, 2008), whose shifts were 0.25 to 0.6 V in size (Sivasubramani et al., VLSI Symposium 2007).", "limits": "There is no silicon channel, gate metal or fixed charge, and the layer was put at the interface by hand. The potentials have no explicit long-range electrostatics. PET-MAD's energies favour large dipoles more than r²SCAN's do, so it probably exaggerates differences between layers. The slab's free faces can set its gap. The melt's height is fixed by an assumed volume for each oxide, which the added thickness mostly repeats.", "note": "This is one small glass. Its step scatters from glass to glass by 0.6 to 1.2 V, depending on the layer, so only the mean of many is a prediction. A state's shares are as the DFT code divides it among the atoms, and another division would give other shares.", "zero_of_the_shifts": "The blank only adds HfO₂ to HfO₂, which should shift nothing, yet its vacuum step lies 0.26 ± 0.05 V from that of the stack with no layer, for an unknown cause. So the zero of these shifts is unsure by about that much, and those from the blank were mostly more negative than the measured ones.", "threshold_shift_of_all_cells_V": {"mean": -0.976, "standard_error": 0.083, "cells": 127, "mean_from_the_stack_with_no_layer": -0.716}, "r2SCAN": {"vacuum_step_hafnia_less_silica_eV": -1.696, "slab_gap_eV": 2.983, "highest_filled_state_shares": {"Si": 0.06, "O": 0.94, "Hf": 0.0, "La": 0.0, "Sr": 0.0}, "lowest_empty_state_shares": {"Si": 0.0, "O": 0.38, "Hf": 0.62, "La": 0.0, "Sr": 0.0}, "threshold_shift_V": 0.536, "largest_force_left_eV_per_angstrom": 0.068, "dopants": {"La": {"effective_coordination_number": 5.73, "oxygen_bond_angstrom": 2.473, "share_of_its_oxygens_on_Si": 0.62, "share_of_its_oxygens_on_Hf": 0.57}, "Sr": {"effective_coordination_number": 5.27, "oxygen_bond_angstrom": 2.555, "share_of_its_oxygens_on_Si": 0.94, "share_of_its_oxygens_on_Hf": 0.06}}, "Si_O_Si_bridges": 38, "oxygens_on_one_Si": 19, "O_O_bonds": 0}, "structure_from_the_learned_potentials": {"cell_angstrom": [10.5, 10.5, 30.0], "elements": "Si Si O O Si O Si O Si Si O O O O O O Si O O Si O O Si O O O O O Si O O O O Si O O Si Si O O Si O Si Si O O Si Si O O O O O O Si O O O O O O O Si O O Si O Si Si O O Si O O O O O O Hf O Hf O O O Hf O O O O O O O Hf O O Hf O O O Hf O Hf Hf Hf Hf O Hf O Hf Hf O Hf O O O O O Hf O O Hf Hf O O Hf Hf O O O O O O O O O Hf Hf O O O Hf O Hf Hf O La O Sr La O Sr Sr O O O O O O Sr O La La", "tags": "010100001110000111011110010011111110011000011100010101100011100111101110222111122111211111221222111121221221211221212112212121111211122211211112111111111111111111", "positions_angstrom": [[4.026, 0.804, 6.333], [8.525, 2.217, 12.052], [7.85, 9.579, 5.487], [6.025, 6.457, 10.328], [6.425, 9.243, 6.245], [7.815, 1.216, 8.701], [9.622, 6.257, 6.162], [5.628, 2.714, 8.98], [4.484, 7.692, 14.66], [3.038, 3.487, 11.969], [10.224, 5.958, 12.473], [0.784, 2.546, 5.642], [5.471, 4.987, 5.694], [0.204, 5.222, 5.462], [9.85, 6.064, 7.781], [4.15, 7.206, 8.604], [6.659, 1.735, 9.809], [1.654, 0.302, 10.154], [6.724, 6.075, 7.754], [5.567, 6.501, 8.854], [10.386, 4.657, 10.038], [3.939, 3.865, 10.617], [0.075, 4.639, 11.685], [9.876, 7.841, 5.815], [8.093, 5.905, 5.653], [3.213, 8.482, 15.241], [2.8, 4.302, 5.582], [1.184, 4.244, 7.655], [6.255, 5.616, 15.761], [2.632, 1.942, 12.205], [1.664, 6.344, 9.039], [2.756, 2.261, 8.997], [6.614, 4.579, 18.882], [4.053, 3.215, 9.078], [7.467, 2.72, 10.914], [3.598, 0.368, 7.867], [8.024, 10.09, 8.611], [2.56, 7.694, 9.056], [1.078, 4.42, 18.139], [4.524, 2.376, 6.177], [1.084, 0.961, 5.946], [5.212, 10.276, 5.861], [9.383, 9.387, 6.057], [9.054, 9.688, 11.47], [9.274, 0.8, 11.665], [3.955, 3.945, 13.235], [1.238, 4.073, 6.043], [2.177, 0.593, 8.655], [4.113, 4.438, 7.834], [2.361, 9.858, 12.488], [6.049, 7.687, 5.846], [2.506, 8.169, 10.689], [2.629, 0.649, 5.465], [8.328, 9.402, 10.046], [0.492, 7.332, 16.194], [6.734, 9.429, 7.847], [9.28, 9.691, 7.662], [1.032, 0.646, 7.533], [7.925, 1.996, 13.531], [1.695, 4.391, 11.952], [2.068, 8.99, 8.343], [10.432, 10.447, 5.364], [4.257, 4.004, 6.277], [5.982, 0.541, 10.587], [5.854, 8.571, 14.636], [1.618, 9.512, 11.078], [0.096, 9.063, 11.464], [0.467, 5.274, 8.675], [2.861, 0.726, 13.286], [7.028, 5.897, 14.376], [8.143, 9.065, 12.636], [6.55, 6.152, 6.16], [5.498, 9.833, 23.824], [7.964, 8.414, 22.482], [2.949, 9.957, 23.937], [10.439, 0.054, 16.663], [9.756, 3.294, 12.202], [0.229, 1.157, 21.882], [5.573, 1.299, 19.769], [10.472, 9.984, 23.98], [9.8, 1.41, 23.627], [4.16, 0.112, 19.282], [0.186, 8.255, 21.884], [5.418, 4.909, 21.869], [9.567, 4.747, 23.494], [6.6, 6.638, 20.391], [9.017, 4.85, 18.203], [3.915, 6.752, 19.871], [1.42, 3.162, 20.296], [0.283, 4.917, 21.906], [3.06, 6.614, 23.865], [7.988, 4.562, 22.31], [10.398, 1.549, 19.764], [0.564, 3.073, 23.774], [8.433, 6.44, 23.955], [6.72, 10.018, 22.254], [0.947, 3.524, 15.254], [9.333, 6.559, 20.121], [5.104, 8.744, 21.576], [3.614, 8.842, 20.017], [5.528, 1.358, 22.018], [7.767, 6.487, 18.763], [4.203, 8.296, 23.376], [1.893, 3.069, 22.248], [2.484, 6.512, 18.292], [2.716, 8.323, 21.961], [1.605, 10.02, 22.331], [8.878, 3.266, 16.062], [4.255, 1.11, 23.628], [8.777, 10.315, 17.65], [1.36, 6.566, 20.02], [9.625, 8.089, 23.532], [0.373, 6.5, 23.836], [4.232, 7.149, 13.14], [2.794, 4.861, 22.021], [6.912, 6.544, 16.922], [5.781, 1.8, 24.636], [4.993, 5.063, 19.891], [6.929, 10.49, 20.304], [8.651, 3.02, 24.336], [6.929, 6.388, 22.438], [10.369, 4.736, 19.874], [8.039, 0.93, 22.906], [4.323, 3.04, 19.886], [4.323, 4.997, 23.53], [10.331, 4.571, 16.486], [0.369, 8.386, 15.028], [6.329, 1.758, 17.976], [9.649, 6.405, 16.044], [3.479, 3.074, 23.699], [9.721, 10.155, 19.652], [6.161, 4.022, 16.156], [8.938, 1.751, 18.258], [5.552, 6.826, 23.812], [2.733, 1.205, 22.107], [1.686, 6.524, 22.267], [7.571, 3.272, 17.65], [1.677, 6.152, 16.201], [6.011, 4.353, 24.316], [9.34, 3.156, 20.321], [2.711, 2.949, 18.585], [1.422, 1.405, 18.469], [10.407, 8.275, 19.673], [6.84, 2.867, 23.396], [3.647, 4.858, 18.128], [10.053, 1.568, 14.801], [4.701, 6.215, 15.557], [6.137, 1.261, 15.086], [2.291, 10.247, 16.677], [0.704, 7.842, 17.762], [5.847, 5.232, 12.327], [1.67, 7.292, 13.14], [3.377, 2.273, 16.831], [3.23, 8.346, 18.095], [1.694, 9.564, 20.221], [8.63, 8.316, 18.316], [4.399, 0.559, 13.661], [1.856, 0.887, 14.553], [5.465, 9.294, 12.05], [7.876, 10.307, 15.906], [3.228, 4.106, 15.459], [8.113, 8.046, 14.746]]}, "structure_after_r2SCAN": {"cell_angstrom": [10.5, 10.5, 30.0], "elements": "Si Si O O Si O Si O Si Si O O O O O O Si O O Si O O Si O O O O O Si O O O O Si O O Si Si O O Si O Si Si O O Si Si O O O O O O Si O O O O O O O Si O O Si O Si Si O O Si O O O O O O Hf O Hf O O O Hf O O O O O O O Hf O O Hf O O O Hf O Hf Hf Hf Hf O Hf O Hf Hf O Hf O O O O O Hf O O Hf Hf O O Hf Hf O O O O O O O O O Hf Hf O O O Hf O Hf Hf O La O Sr La O Sr Sr O O O O O O Sr O La La", "tags": "010100001110000111011110010011111110011000011100010101100011100111101110222111122111211111221222111121221221211221212112212121111211122211211112111111111111111111", "positions_angstrom": [[4.026, 0.804, 6.333], [8.642, 2.091, 11.995], [7.85, 9.579, 5.487], [6.109, 6.703, 10.299], [6.425, 9.243, 6.245], [7.815, 1.216, 8.701], [9.622, 6.257, 6.162], [5.628, 2.714, 8.98], [4.905, 7.511, 14.491], [3.103, 3.418, 11.913], [10.348, 5.922, 12.535], [0.784, 2.546, 5.642], [5.471, 4.987, 5.694], [0.204, 5.222, 5.462], [9.85, 6.064, 7.781], [4.177, 7.208, 8.516], [6.643, 1.704, 9.793], [1.762, 0.278, 10.164], [6.724, 6.075, 7.754], [5.628, 6.633, 8.829], [10.382, 4.701, 10.055], [3.958, 3.87, 10.56], [0.12, 4.604, 11.692], [9.876, 7.841, 5.815], [8.093, 5.905, 5.653], [3.656, 8.311, 15.101], [2.8, 4.302, 5.582], [1.184, 4.244, 7.655], [6.645, 5.375, 15.508], [2.801, 1.853, 12.177], [1.693, 6.316, 9.023], [2.747, 2.267, 8.963], [7.012, 4.255, 18.623], [4.05, 3.212, 9.036], [7.462, 2.618, 10.966], [3.598, 0.368, 7.867], [8.024, 10.09, 8.611], [2.596, 7.655, 8.998], [1.503, 4.128, 17.927], [4.524, 2.376, 6.177], [1.084, 0.961, 5.946], [5.212, 10.276, 5.861], [9.383, 9.387, 6.057], [9.2, 9.645, 11.327], [9.445, 0.761, 11.422], [4.072, 3.941, 13.103], [1.238, 4.073, 6.043], [2.177, 0.593, 8.655], [4.113, 4.438, 7.834], [2.353, 9.743, 12.432], [6.049, 7.687, 5.846], [2.665, 8.1, 10.626], [2.629, 0.649, 5.465], [8.291, 9.335, 10.014], [0.928, 7.045, 15.996], [6.734, 9.429, 7.847], [9.28, 9.691, 7.662], [1.032, 0.646, 7.533], [8.175, 1.661, 13.468], [1.734, 4.283, 11.902], [2.032, 8.956, 8.348], [10.432, 10.447, 5.364], [4.257, 4.004, 6.277], [5.96, 0.464, 10.469], [6.287, 8.372, 14.465], [1.715, 9.413, 10.976], [0.18, 8.941, 11.22], [0.467, 5.274, 8.675], [3.102, 0.541, 13.14], [7.36, 5.616, 14.08], [8.376, 9.048, 12.558], [6.55, 6.152, 6.16], [5.917, 9.537, 23.595], [8.383, 8.118, 22.252], [3.368, 9.661, 23.708], [10.862, -0.209, 16.54], [9.773, 3.267, 12.152], [0.652, 0.863, 21.662], [6.001, 0.997, 19.506], [10.89, 9.688, 23.751], [10.219, 1.114, 23.398], [4.594, -0.198, 19.057], [0.602, 7.947, 21.661], [5.843, 4.598, 21.648], [9.986, 4.452, 23.265], [7.011, 6.3, 20.145], [9.415, 4.508, 17.988], [4.329, 6.441, 19.669], [1.819, 2.884, 20.09], [0.702, 4.63, 21.69], [3.479, 6.318, 23.636], [8.407, 4.266, 22.081], [10.771, 1.246, 19.546], [0.982, 2.777, 23.545], [8.852, 6.144, 23.726], [7.139, 9.722, 22.025], [1.378, 3.25, 15.069], [9.733, 6.233, 19.916], [5.542, 8.419, 21.361], [4.043, 8.533, 19.8], [5.947, 1.062, 21.789], [8.201, 6.159, 18.522], [4.622, 8.0, 23.146], [2.312, 2.773, 22.019], [2.904, 6.222, 18.088], [3.135, 8.027, 21.732], [2.023, 9.724, 22.102], [9.303, 2.958, 15.848], [4.674, 0.814, 23.399], [9.174, 9.987, 17.468], [1.771, 6.264, 19.81], [10.044, 7.793, 23.303], [0.792, 6.204, 23.607], [4.602, 7.01, 12.965], [3.212, 4.566, 21.791], [7.387, 6.26, 16.652], [6.2, 1.504, 24.407], [5.421, 4.76, 19.667], [7.339, 10.186, 20.069], [9.07, 2.724, 24.107], [7.348, 6.092, 22.208], [10.768, 4.426, 19.66], [8.458, 0.634, 22.677], [4.754, 2.733, 19.702], [4.742, 4.701, 23.3], [10.755, 4.263, 16.278], [0.776, 8.106, 14.838], [6.731, 1.398, 17.682], [10.092, 6.109, 15.858], [3.898, 2.778, 23.469], [10.14, 9.841, 19.466], [6.521, 3.798, 15.926], [9.306, 1.444, 18.068], [5.97, 6.53, 23.582], [3.152, 0.909, 21.877], [2.105, 6.228, 22.038], [7.919, 2.962, 17.344], [2.13, 5.887, 15.99], [6.43, 4.057, 24.087], [9.75, 2.86, 20.163], [3.125, 2.659, 18.426], [1.832, 1.121, 18.318], [10.811, 7.956, 19.466], [7.259, 2.571, 23.167], [4.062, 4.548, 17.937], [10.396, 1.216, 14.652], [5.108, 6.017, 15.357], [6.473, 0.461, 14.839], [2.71, 10.023, 16.571], [1.138, 7.542, 17.565], [6.016, 5.045, 12.08], [2.1, 7.072, 12.993], [3.809, 1.929, 16.723], [3.661, 8.041, 17.899], [2.126, 9.258, 19.996], [9.068, 7.989, 18.14], [4.652, 0.273, 13.336], [2.248, 0.694, 14.511], [5.792, 9.015, 11.75], [8.416, 9.881, 15.677], [3.683, 3.806, 15.36], [8.622, 7.637, 14.397]]}, "run_times": ["melt and quench of 2 cells with the learned potential PET-MAD, 64 runs (162 atoms): 2,197 to 5,242 s each on 4 vCPUs (AMD EPYC, Intel Xeon).", "r²SCAN relaxation, 128 runs (162 atoms): 117 to 1,333 s each on 16 vCPUs (AMD EPYC, Intel Xeon).", "HSE06 single point, 4 runs (162 atoms): 443 to 691 s each on 16 vCPUs (AMD EPYC)."]}